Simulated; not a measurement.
{"formula": "WFeGe", "space_group": "F-43m", "property": "relaxed structure and formation energy", "method": {"name": "r²SCAN", "program": "our DFT code", "known_error": "On alloys and other crystals with few anions or none in our tests, it missed measured formation enthalpies by 0.05 eV per atom and volumes by 1.5% on average. Its competing phases and elements may have used any of our builds. Put on one zero, their energies agreed within 0.13 meV per atom in nine of ten, but about one magnetic run in fifty ended in another state."}, "notes": ["A learned potential took the relaxation's first steps, and DFT finished it. No distortion of lower symmetry was looked for, except any that an order of spins or orbitals brings, so the crystal may be unstable against one.", "The values with spin–orbit coupling rest on a further run, with no atom moved. All the others leave it out. In our tests on six compounds, our DFT code and VASP differed by 0.01 eV per atom on average in the coupling's effect on the formation energy.", "The hull is built from a list of measured and predicted phases of these elements, in the same method. Most of those were relaxed by a learned potential and then loosely by DFT, which in a few left the potential's cell as it was.", "In our tests the cohesive energies of 22 transition metals missed by 0.4 eV per atom on average, and a compound carries its elements' errors in proportion.", "The formation energy is relative to bcc W, ferromagnetic bcc Fe and diamond Ge.", "Our list of phases has no other structure of this formula, so none was compared.", "r²SCAN puts the magnetic metals Cr, Fe and Co too low in energy beside many of their compounds, so one that has been made can seem unstable, most of all where that element is among its competing phases. In our tests, the formation energies of CoSb, Co₂P, Zr₂Co, HfCo₂, FeGe, FeSi and Cr₃Si lay about 0.1 to 0.2 eV per atom above measured ones, but those of Pt's alloys with Cr or Fe (CrPt₃, FePt, FePt₃ and Fe₃Pt) lay about as far below.", "In an intermetallic compound, boride, carbide or silicide of a transition metal, the gap in r²SCAN can be too wide as well as too narrow."], "caution": "Some of these results are doubtful; see the notes after them.", "values": {"formation_energy_eV_per_atom": 0.042, "energy_above_hull_meV_per_atom": 75, "cohesive_energy_eV_per_atom": 5.46, "band_gap_eV": 0.36, "gap_is_direct": false, "least_direct_gap_eV": 1.17, "density_g_per_cm3": 11.88, "volume_Å3_per_atom": 14.55, "magnetic_order": "none", "formation_energy_with_spin_orbit_eV_per_atom": 0.06, "band_gap_with_spin_orbit_eV": 0.37, "least_direct_gap_with_spin_orbit_eV": 1.17, "dimensions_of_bonding": 3, "is_polar": false, "nearest_neighbours_Å": {"Fe–Ge": 2.42, "W–Fe": 2.42}, "neighbours": {"W": "4 Fe at 2.42 Å and 6 Ge at 2.79 Å", "Fe": "4 W at 2.42 Å and 4 Ge at 2.42 Å", "Ge": "4 Fe at 2.42 Å and 6 W at 2.79 Å"}, "shortest_distances_of_other_pairs_Å": {"W–W": 3.95, "Fe–Fe": 3.95, "Ge–Ge": 3.95}, "lowest_mixture_of_other_formulas": [{"formula": "Fe3Ge", "space_group": "Pm-3m", "share_of_atoms": 0.444, "formation_energy_eV_per_atom": -0.075, "structure_is_from": "the Materials Project"}, {"formula": "W", "share_of_atoms": 0.333}, {"formula": "Ge", "share_of_atoms": 0.222}], "energy_above_that_mixture_meV_per_atom": 75}, "structure": {"cell": {"a": 5.589}, "sites": [["W", "4a", 0, 0, 0], ["Fe", "4c", 0.25, 0.25, 0.25], ["Ge", "4b", 0.5, 0.5, 0.5]], "relaxed_in": "r²SCAN", "before_relaxation": {"source": "a calculated one from the Open Quantum Materials Database", "space_group": "F-43m", "cell": {"a": 5.635}, "sites": [["W", "4a", 0, 0, 0], ["Fe", "4c", 0.25, 0.25, 0.25], ["Ge", "4b", 0.5, 0.5, 0.5]]}}, "notes_on_the_results": {"notes": ["With a gap as narrow as this crystal's, r²SCAN can put the wrong valley lowest, as it does in Ge.", "The relaxed crystal is itself among the listed phases, one from OQMD.", "No lower state came from starting with parallel or opposed spins.", "The band gap is indirect, from L to X. The least direct gap lies at X."]}, "run_times": {"relaxation_and_ground_state": ["The learned potential PET-OMat, first guess at the structure, which DFT may not use (3 atoms): 11 s on 4 vCPUs (AMD EPYC).", "Our DFT code, r²SCAN single point, 8 runs: from 4 s (3 atoms, 7×7×7 k-mesh, light settings) to 20 s (6 atoms, 432 k-points, spin-polarised, light settings) on 4 vCPUs (AMD EPYC), summing to 69 s.", "Our DFT code, r²SCAN relaxation (3 atoms, 432 k-points, 4 steps): 6 s on 4 vCPUs (AMD EPYC).", "Our DFT code, r²SCAN single point with band energies, 2 runs (3 atoms, 8×8×8 k-mesh): 5 s (bands at 6 k-points) and 7 s (bands at 108 k-points) on 4 vCPUs (AMD EPYC).", "Our DFT code, r²SCAN+SOC single point with band energies (3 atoms, 7×7×7 k-mesh, bands at 9 k-points): 6 s on 4 vCPUs (AMD EPYC).", "Together these used 6.9 vCPU-minutes."]}}